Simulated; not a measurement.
{"material": "amorphous B₀.₆Si₀.₄O₁.₇ on GaN", "family": "amorphous insulators on GaN and silicon carbide", "design": {"channel": "GaN", "host": "B", "guest": "Si", "share": 0.4, "nitrogen": 0}, "what": "one periodic stack of amorphous B₀.₆Si₀.₄O₁.₇ and GaN(0001), with two interfaces", "formula": "Ga120B30H18N120O94Si20", "method": "Quenched from the melt with the learned potential PET-MAD, and partly relaxed in r²SCAN with the channel's inner planes held. The barriers use this stack's line-up, HSE06 edges for the channel, and dielectric-dependent PBE0 edges for the vibrating glass. The channel is two mirrored halves, whose backs are capped with hydrogen and face each other across a gap.", "check_against_measurements": {"summary": "Barriers for holes were compared with 18 photoemission values from three groups, mostly of simple oxides on GaN. A change of insulator within one group's values was 0.63 eV off, against 1.03 eV for predicting no change, but among the metal oxides alone it was hardly better than predicting no change. Barriers for electrons failed the same check (1.6 eV off, no better than no change), and oxynitrides, the interface's own dipole and the other properties are unchecked.", "properties": {"barrier for holes": {"bar": "missed, with an error in a change of 0.63 eV, where 0.5 was allowed and predicting no change gives 1.03", "least_change_taken_as_resolved": "0.65 eV"}}, "failed": {"barrier for electrons": "an error in a change of 1.63 eV, against a bar of 0.50 and 1.60 for predicting no change"}}, "known_limit": "Against 12 measured cases on GaN and SiC, ten of this method's conduction edges were within about 0.8 eV, as often high as low. MgO's was about 3 eV too low, and that of an oxide of Al and Ti 1.5 eV too high. So a change in the barrier for electrons between insulators was no better than predicting none.", "caveats": ["By our own rule, a cell is partly crystallised if its cations' strongest Bragg peak is over half a perfect crystal's. Glassy ones have 0.15 to 0.4 of it, and some lie between.", "The hybrid's gaps of these glasses can miss those of real films by about 2 eV either way. Silica's is 9.9 eV against a measured 8.9 (Afanas'ev and Stesmans, 2000), and MgO's barriers on GaN are 2.3 eV for holes and 0.1 for electrons, against a measured 1.2 and 2.8 (Supardan and colleagues, 2019)."], "quench_ps": 13.8, "partly_crystallised": false, "strongest_bragg_peak_of_the_cations": 0.163, "barriers_ev": {"electrons": 3.982, "holes": 3.352}, "r2scan_gap_at_one_k_point_ev": 2.253, "largest_force_left_ev_angstrom": 0.045, "structure_from_learned_potential": {"lattice_angstrom": [[9.567, 5.524, 0.0], [-9.567, 5.524, 0.0], [0.0, 0.0, 48.42]], "sites_fractional": [["Ga", 0.9975, 0.5001, 0.5786], ["Ga", 0.1724, 0.8357, 0.5832], ["Ga", 0.9996, 0.9964, 0.5789], ["Ga", 0.1618, 0.3306, 0.5768], ["Ga", 0.3302, 0.6629, 0.5773], ["Ga", 0.327, 0.1508, 0.5782], ["Ga", 0.5028, 0.4997, 0.5809], ["Ga", 0.6631, 0.8284, 0.5765], ["Ga", 0.4977, 0.9932, 0.5804], ["Ga", 0.6615, 0.3276, 0.5805], ["Ga", 0.8329, 0.6703, 0.5802], ["Ga", 0.8295, 0.1574, 0.5805], ["N", 0.1642, 0.6631, 0.5656], ["N", 0.3375, 0.992, 0.5646], ["N", 0.1647, 0.1657, 0.5664], ["N", 0.3316, 0.4928, 0.5668], ["N", 0.4989, 0.8302, 0.5644], ["N", 0.4924, 0.3266, 0.5671], ["N", 0.6646, 0.6641, 0.565], ["N", 0.8338, 0.9946, 0.5658], ["N", 0.6664, 0.1617, 0.5674], ["N", 0.8274, 0.4987, 0.5673], ["N", 0.0041, 0.8328, 0.5672], ["N", 0.9943, 0.3262, 0.5661], ["Ga", 0.1664, 0.6672, 0.526], ["Ga", 0.3337, 0.9977, 0.5255], ["Ga", 0.1667, 0.1664, 0.5256], ["Ga", 0.3342, 0.4995, 0.5259], ["Ga", 0.4998, 0.8338, 0.5251], ["Ga", 0.499, 0.3326, 0.5265], ["Ga", 0.6666, 0.6662, 0.5254], ["Ga", 0.8338, 0.9996, 0.5256], ["Ga", 0.6661, 0.1654, 0.5266], ["Ga", 0.832, 0.4999, 0.5265], ["Ga", 0.0014, 0.8329, 0.5267], ["Ga", 0.9986, 0.3322, 0.5257], ["N", 0.0, 0.5, 0.5126], ["N", 0.1667, 0.8333, 0.5126], ["N", 0.0, 0.0, 0.5126], ["N", 0.1667, 0.3333, 0.5126], ["N", 0.3333, 0.6667, 0.5126], ["N", 0.3333, 0.1667, 0.5126], ["N", 0.5, 0.5, 0.5126], ["N", 0.6667, 0.8333, 0.5126], ["N", 0.5, 0.0, 0.5126], ["N", 0.6667, 0.3333, 0.5126], ["N", 0.8333, 0.6667, 0.5126], ["N", 0.8333, 0.1667, 0.5126], ["Ga", 0.0, 0.5, 0.4722], ["Ga", 0.1667, 0.8333, 0.4722], ["Ga", 0.0, 0.0, 0.4722], ["Ga", 0.1667, 0.3333, 0.4722], ["Ga", 0.3333, 0.6667, 0.4722], ["Ga", 0.3333, 0.1667, 0.4722], ["Ga", 0.5, 0.5, 0.4722], ["Ga", 0.6667, 0.8333, 0.4722], ["Ga", 0.5, 0.0, 0.4722], ["Ga", 0.6667, 0.3333, 0.4722], ["Ga", 0.8333, 0.6667, 0.4722], ["Ga", 0.8333, 0.1667, 0.4722], ["N", 0.1667, 0.6667, 0.459], ["N", 0.3333, 1.0, 0.459], ["N", 0.1667, 0.1667, 0.459], ["N", 0.3333, 0.5, 0.459], ["N", 0.5, 0.8333, 0.459], ["N", 0.5, 0.3333, 0.459], ["N", 0.6667, 0.6667, 0.459], ["N", 0.8333, 1.0, 0.459], ["N", 0.6667, 0.1667, 0.459], ["N", 0.8333, 0.5, 0.459], ["N", 0.0, 0.8333, 0.459], ["N", 1.0, 0.3333, 0.459], ["Ga", 0.1667, 0.6667, 0.4185], ["Ga", 0.3333, 1.0, 0.4185], ["Ga", 0.1667, 0.1667, 0.4185], ["Ga", 0.3333, 0.5, 0.4185], ["Ga", 0.5, 0.8333, 0.4185], ["Ga", 0.5, 0.3333, 0.4185], ["Ga", 0.6667, 0.6667, 0.4185], ["Ga", 0.8333, 1.0, 0.4185], ["Ga", 0.6667, 0.1667, 0.4185], ["Ga", 0.8333, 0.5, 0.4185], ["Ga", 0.0, 0.8333, 0.4185], ["Ga", 1.0, 0.3333, 0.4185], ["N", 0.0, 0.5, 0.4053], ["N", 0.1667, 0.8333, 0.4053], ["N", 0.0, 0.0, 0.4053], ["N", 0.1667, 0.3333, 0.4053], ["N", 0.3333, 0.6667, 0.4053], ["N", 0.3333, 0.1667, 0.4053], ["N", 0.5, 0.5, 0.4053], ["N", 0.6667, 0.8333, 0.4053], ["N", 0.5, 0.0, 0.4053], ["N", 0.6667, 0.3333, 0.4053], ["N", 0.8333, 0.6667, 0.4053], ["N", 0.8333, 0.1667, 0.4053], ["Ga", 0.0, 0.5, 0.3649], ["Ga", 0.1667, 0.8333, 0.3649], ["Ga", 0.0, 0.0, 0.3649], ["Ga", 0.1667, 0.3333, 0.3649], ["Ga", 0.3333, 0.6667, 0.3649], ["Ga", 0.3333, 0.1667, 0.3649], ["Ga", 0.5, 0.5, 0.3649], ["Ga", 0.6667, 0.8333, 0.3649], ["Ga", 0.5, 0.0, 0.3649], ["Ga", 0.6667, 0.3333, 0.3649], ["Ga", 0.8333, 0.6667, 0.3649], ["Ga", 0.8333, 0.1667, 0.3649], ["N", 0.1667, 0.6667, 0.3517], ["N", 0.3333, 1.0, 0.3517], ["N", 0.1667, 0.1667, 0.3517], ["N", 0.3333, 0.5, 0.3517], ["N", 0.5, 0.8333, 0.3517], ["N", 0.5, 0.3333, 0.3517], ["N", 0.6667, 0.6667, 0.3517], ["N", 0.8333, 1.0, 0.3517], ["N", 0.6667, 0.1667, 0.3517], ["N", 0.8333, 0.5, 0.3517], ["N", 0.0, 0.8333, 0.3517], ["N", 1.0, 0.3333, 0.3517], ["H", 0.3333, 1.0, 0.3306], ["H", 0.1667, 0.1667, 0.3306], ["H", 0.3333, 0.5, 0.3306], ["H", 0.5, 0.8333, 0.3306], ["H", 0.6667, 0.6667, 0.3306], ["H", 0.6667, 0.1667, 0.3306], ["H", 0.8333, 0.5, 0.3306], ["H", 0.0, 0.8333, 0.3306], ["H", 1.0, 0.3333, 0.3306], ["Ga", 0.9967, 0.4995, 0.999], ["Ga", 0.1731, 0.8305, 0.9965], ["Ga", 0.9852, 0.9942, 0.0], ["Ga", 0.1621, 0.3343, 0.0002], ["Ga", 0.3473, 0.6668, 0.9984], ["Ga", 0.3242, 0.1598, 0.9991], ["Ga", 0.4946, 0.4935, 0.0005], ["Ga", 0.6737, 0.8362, 0.0001], ["Ga", 0.5029, 0.0075, 0.0006], ["Ga", 0.6628, 0.3303, 0.0073], ["Ga", 0.8321, 0.6665, 0.0023], ["Ga", 0.8265, 0.1669, 0.9995], ["N", 0.172, 0.6631, 0.0109], ["N", 0.3302, 0.9964, 0.0127], ["N", 0.1578, 0.1628, 0.0124], ["N", 0.3311, 0.4964, 0.014], ["N", 0.5066, 0.8405, 0.0127], ["N", 0.4927, 0.3257, 0.0133], ["N", 0.6629, 0.6635, 0.0134], ["N", 0.8314, 0.0063, 0.0149], ["N", 0.6676, 0.1693, 0.0161], ["N", 0.83, 0.5001, 0.0147], ["N", 0.0046, 0.8341, 0.0115], ["N", 0.9931, 0.3332, 0.0128], ["Ga", 0.1682, 0.6665, 0.0522], ["Ga", 0.3326, 0.9991, 0.053], ["Ga", 0.1653, 0.1664, 0.0531], ["Ga", 0.3325, 0.4999, 0.0537], ["Ga", 0.501, 0.8343, 0.0531], ["Ga", 0.4973, 0.3321, 0.0543], ["Ga", 0.6657, 0.6665, 0.0537], ["Ga", 0.8334, 0.0012, 0.0543], ["Ga", 0.6673, 0.1655, 0.0553], ["Ga", 0.8346, 0.5009, 0.0549], ["Ga", 0.0025, 0.8348, 0.053], ["Ga", 0.9986, 0.333, 0.0531], ["N", 0.0, 0.5, 0.0669], ["N", 0.1667, 0.8333, 0.0669], ["N", 0.0, 0.0, 0.0669], ["N", 0.1667, 0.3333, 0.0669], ["N", 0.3333, 0.6667, 0.0669], ["N", 0.3333, 0.1667, 0.0669], ["N", 0.5, 0.5, 0.0669], ["N", 0.6667, 0.8333, 0.0669], ["N", 0.5, 0.0, 0.0669], ["N", 0.6667, 0.3333, 0.0669], ["N", 0.8333, 0.6667, 0.0669], ["N", 0.8333, 0.1667, 0.0669], ["Ga", 0.0, 0.5, 0.1073], ["Ga", 0.1667, 0.8333, 0.1073], ["Ga", 0.0, 0.0, 0.1073], ["Ga", 0.1667, 0.3333, 0.1073], ["Ga", 0.3333, 0.6667, 0.1073], ["Ga", 0.3333, 0.1667, 0.1073], ["Ga", 0.5, 0.5, 0.1073], ["Ga", 0.6667, 0.8333, 0.1073], ["Ga", 0.5, 0.0, 0.1073], ["Ga", 0.6667, 0.3333, 0.1073], ["Ga", 0.8333, 0.6667, 0.1073], ["Ga", 0.8333, 0.1667, 0.1073], ["N", 0.1667, 0.6667, 0.1205], ["N", 0.3333, 1.0, 0.1205], ["N", 0.1667, 0.1667, 0.1205], ["N", 0.3333, 0.5, 0.1205], ["N", 0.5, 0.8333, 0.1205], ["N", 0.5, 0.3333, 0.1205], ["N", 0.6667, 0.6667, 0.1205], ["N", 0.8333, 1.0, 0.1205], ["N", 0.6667, 0.1667, 0.1205], ["N", 0.8333, 0.5, 0.1205], ["N", 0.0, 0.8333, 0.1205], ["N", 1.0, 0.3333, 0.1205], ["Ga", 0.1667, 0.6667, 0.1609], ["Ga", 0.3333, 1.0, 0.1609], ["Ga", 0.1667, 0.1667, 0.1609], ["Ga", 0.3333, 0.5, 0.1609], ["Ga", 0.5, 0.8333, 0.1609], ["Ga", 0.5, 0.3333, 0.1609], ["Ga", 0.6667, 0.6667, 0.1609], ["Ga", 0.8333, 1.0, 0.1609], ["Ga", 0.6667, 0.1667, 0.1609], ["Ga", 0.8333, 0.5, 0.1609], ["Ga", 0.0, 0.8333, 0.1609], ["Ga", 1.0, 0.3333, 0.1609], ["N", 0.0, 0.5, 0.1741], ["N", 0.1667, 0.8333, 0.1741], ["N", 0.0, 0.0, 0.1741], ["N", 0.1667, 0.3333, 0.1741], ["N", 0.3333, 0.6667, 0.1741], ["N", 0.3333, 0.1667, 0.1741], ["N", 0.5, 0.5, 0.1741], ["N", 0.6667, 0.8333, 0.1741], ["N", 0.5, 0.0, 0.1741], ["N", 0.6667, 0.3333, 0.1741], ["N", 0.8333, 0.6667, 0.1741], ["N", 0.8333, 0.1667, 0.1741], ["Ga", 0.0, 0.5, 0.2146], ["Ga", 0.1667, 0.8333, 0.2146], ["Ga", 0.0, 0.0, 0.2146], ["Ga", 0.1667, 0.3333, 0.2146], ["Ga", 0.3333, 0.6667, 0.2146], ["Ga", 0.3333, 0.1667, 0.2146], ["Ga", 0.5, 0.5, 0.2146], ["Ga", 0.6667, 0.8333, 0.2146], ["Ga", 0.5, 0.0, 0.2146], ["Ga", 0.6667, 0.3333, 0.2146], ["Ga", 0.8333, 0.6667, 0.2146], ["Ga", 0.8333, 0.1667, 0.2146], ["N", 0.1667, 0.6667, 0.2278], ["N", 0.3333, 1.0, 0.2278], ["N", 0.1667, 0.1667, 0.2278], ["N", 0.3333, 0.5, 0.2278], ["N", 0.5, 0.8333, 0.2278], ["N", 0.5, 0.3333, 0.2278], ["N", 0.6667, 0.6667, 0.2278], ["N", 0.8333, 1.0, 0.2278], ["N", 0.6667, 0.1667, 0.2278], ["N", 0.8333, 0.5, 0.2278], ["N", 0.0, 0.8333, 0.2278], ["N", 1.0, 0.3333, 0.2278], ["H", 0.3333, 1.0, 0.2488], ["H", 0.1667, 0.1667, 0.2488], ["H", 0.3333, 0.5, 0.2488], ["H", 0.5, 0.8333, 0.2488], ["H", 0.6667, 0.6667, 0.2488], ["H", 0.6667, 0.1667, 0.2488], ["H", 0.8333, 0.5, 0.2488], ["H", 0.0, 0.8333, 0.2488], ["H", 1.0, 0.3333, 0.2488], ["B", 0.0359, 0.9398, 0.9094], ["O", 0.9242, 0.7945, 0.8452], ["O", 0.4873, 0.4696, 0.9633], ["O", 0.6366, 0.6277, 0.7403], ["Si", 0.1605, 0.4777, 0.7192], ["B", 0.1457, 0.0032, 0.629], ["O", 0.5332, 0.8327, 0.8937], ["O", 0.3664, 0.8558, 0.9318], ["B", 0.8209, 0.4831, 0.7203], ["O", 0.2914, 0.1278, 0.9625], ["B", 0.8485, 0.3429, 0.8299], ["O", 0.4004, 0.7505, 0.8044], ["B", 0.3544, 0.5414, 0.8922], ["O", 0.4501, 0.6871, 0.9662], ["O", 0.3102, 0.2749, 0.7507], ["O", 0.1564, 0.0132, 0.9239], ["O", 0.2171, 0.6648, 0.8382], ["O", 0.7256, 0.8665, 0.8056], ["O", 0.2105, 0.1489, 0.6469], ["O", 0.084, 0.2951, 0.9178], ["B", 0.1373, 0.7901, 0.6427], ["Si", 0.4868, 0.5931, 0.9456], ["B", 0.2057, 0.3565, 0.7993], ["B", 0.8863, 0.5669, 0.9494], ["O", 0.6512, 0.1358, 0.7377], ["O", 0.4544, 0.9605, 0.7712], ["O", 0.6703, 0.6941, 0.6619], ["O", 0.8731, 0.5664, 0.9216], ["O", 0.1031, 0.3063, 0.6241], ["O", 0.9743, 0.4233, 0.8396], ["O", 0.647, 0.6943, 0.9342], ["O", 0.63, 0.0519, 0.924], ["O", 0.0793, 0.4854, 0.7466], ["O", 0.3863, 0.5328, 0.9191], ["O", 0.1614, 0.5263, 0.6544], ["Si", 0.9351, 0.2278, 0.6853], ["O", 0.9363, 0.4982, 0.9635], ["O", 0.0839, 0.1402, 0.9523], ["B", 0.995, 0.9272, 0.856], ["O", 0.8199, 0.8696, 0.9718], ["Si", 0.6922, 0.5486, 0.8112], ["O", 0.94, 0.7655, 0.7357], ["O", 0.2353, 0.0251, 0.6076], ["O", 0.9526, 0.9579, 0.786], ["O", 0.4676, 0.944, 0.6178], ["O", 0.4927, 0.7543, 0.753], ["B", 0.3755, 0.9559, 0.8602], ["O", 0.444, 0.1489, 0.8188], ["O", 0.1965, 0.4248, 0.8219], ["O", 0.4198, 0.8817, 0.8444], ["O", 0.5407, 0.0785, 0.9661], ["Si", 0.4726, 0.8074, 0.6277], ["O", 0.3922, 0.0997, 0.7348], ["O", 0.1247, 0.02, 0.7342], ["O", 0.6319, 0.2335, 0.6683], ["O", 0.2941, 0.4629, 0.7294], ["O", 0.7437, 0.9602, 0.6581], ["Si", 0.0739, 0.0574, 0.8073], ["O", 0.4844, 0.783, 0.6605], ["O", 0.8919, 0.4665, 0.703], ["O", 0.1079, 0.8965, 0.6474], ["O", 0.5692, 0.389, 0.8107], ["B", 0.7435, 0.9812, 0.6304], ["O", 0.1502, 0.3743, 0.9639], ["O", 0.0209, 0.0359, 0.8389], ["O", 0.9143, 0.308, 0.6597], ["Si", 0.4008, 0.7958, 0.7724], ["O", 0.4529, 0.6155, 0.8724], ["Si", 0.4889, 0.9352, 0.9089], ["B", 0.5426, 0.7573, 0.8724], ["B", 0.0299, 0.8892, 0.735], ["O", 0.2046, 0.03, 0.8052], ["O", 0.3669, 0.6631, 0.6137], ["B", 0.1764, 0.6263, 0.6732], ["O", 0.2837, 0.437, 0.7776], ["O", 0.5529, 0.0323, 0.6949], ["O", 0.7522, 0.6066, 0.7805], ["B", 0.3454, 0.7667, 0.8286], ["Si", 0.2828, 0.1523, 0.7295], ["O", 0.2406, 0.7129, 0.7619], ["Si", 0.5134, 0.1065, 0.755], ["Si", 0.8027, 0.7692, 0.9457], ["O", 0.6403, 0.8177, 0.7064], ["O", 0.9617, 0.4452, 0.6142], ["O", 0.0079, 0.4499, 0.9013], ["O", 0.0406, 0.9585, 0.8821], ["Si", 0.6152, 0.3368, 0.6462], ["O", 0.5593, 0.2357, 0.7757], ["O", 0.8154, 0.5609, 0.832], ["O", 0.3855, 0.0685, 0.6709], ["Si", 0.0664, 0.1601, 0.6401], ["B", 0.1034, 0.4062, 0.902], ["B", 0.523, 0.109, 0.6771], ["O", 0.7811, 0.1322, 0.963], ["O", 0.6373, 0.8214, 0.8514], ["Si", 0.633, 0.7727, 0.7386], ["B", 0.5308, 0.2571, 0.802], ["B", 0.1325, 0.5811, 0.767], ["O", 0.1297, 0.2159, 0.7976], ["O", 0.7283, 0.4999, 0.6493], ["B", 0.9011, 0.6626, 0.8503], ["O", 0.6286, 0.6382, 0.8247], ["O", 0.8225, 0.7162, 0.6161], ["B", 0.2251, 0.7946, 0.9351], ["B", 0.7168, 0.5828, 0.7531], ["O", 0.9605, 0.6312, 0.8715], ["O", 0.2882, 0.2068, 0.6985], ["O", 0.4671, 0.3256, 0.6563], ["O", 0.9123, 0.8463, 0.9217], ["Si", 0.6338, 0.8095, 0.673], ["O", 0.4256, 0.9978, 0.886], ["O", 0.5503, 0.5314, 0.6172], ["O", 0.8344, 0.6502, 0.9624], ["O", 0.1621, 0.7945, 0.9593], ["B", 0.6697, 0.1021, 0.7115], ["O", 0.9993, 0.1389, 0.6699], ["O", 0.6091, 0.2767, 0.616], ["O", 0.0605, 0.3293, 0.7052], ["O", 0.1597, 0.7356, 0.6666], ["O", 0.2172, 0.4726, 0.8848], ["O", 0.7643, 0.8896, 0.7564], ["O", 0.0215, 0.0257, 0.6193], ["B", 0.664, 0.7747, 0.8271], ["B", 0.1817, 0.0969, 0.9464], ["O", 0.643, 0.8581, 0.6157], ["Si", 0.3404, 0.1874, 0.6688], ["O", 0.2781, 0.9836, 0.8483], ["B", 0.2971, 0.3914, 0.7519], ["B", 0.3091, 0.0554, 0.8237], ["B", 0.6522, 0.0898, 0.9515], ["O", 0.7385, 0.4849, 0.7392], ["Si", 0.0007, 0.5924, 0.9009], ["Si", 0.6919, 0.614, 0.6355], ["Si", 0.033, 0.4056, 0.6378], ["B", 0.8109, 0.9001, 0.783], ["O", 0.7326, 0.2589, 0.8213], ["O", 0.7992, 0.134, 0.7033], ["O", 0.8253, 0.1035, 0.6178], ["O", 0.0743, 0.5415, 0.7927], ["O", 0.2117, 0.6125, 0.6998], ["O", 0.1455, 0.7478, 0.6171], ["B", 0.1047, 0.273, 0.9446], ["O", 0.1441, 0.7231, 0.9122], ["Si", 0.1214, 0.5172, 0.8228]]}, "structure_after_r2scan": {"lattice_angstrom": [[9.567, 5.524, 0.0], [-9.567, 5.524, 0.0], [0.0, 0.0, 48.42]], "sites_fractional": [["Ga", 0.999, 0.5026, 0.5787], ["Ga", 0.1734, 0.8376, 0.5826], ["Ga", 0.0017, 0.0007, 0.5794], ["Ga", 0.164, 0.334, 0.5767], ["Ga", 0.3329, 0.6666, 0.5776], ["Ga", 0.3298, 0.1561, 0.5782], ["Ga", 0.506, 0.5037, 0.5811], ["Ga", 0.6652, 0.8324, 0.5769], ["Ga", 0.4982, 0.9964, 0.5802], ["Ga", 0.6637, 0.3311, 0.5808], ["Ga", 0.8349, 0.6745, 0.5802], ["Ga", 0.8313, 0.1613, 0.5804], ["N", 0.1661, 0.6653, 0.5657], ["N", 0.3374, 0.995, 0.5646], ["N", 0.166, 0.1687, 0.5663], ["N", 0.3344, 0.4967, 0.567], ["N", 0.5009, 0.8336, 0.5645], ["N", 0.4952, 0.3304, 0.5673], ["N", 0.6667, 0.6681, 0.565], ["N", 0.8358, 0.998, 0.566], ["N", 0.6674, 0.1649, 0.5674], ["N", 0.8294, 0.5022, 0.5674], ["N", 0.0063, 0.8374, 0.5672], ["N", 0.9961, 0.3292, 0.5662], ["Ga", 0.1666, 0.6674, 0.526], ["Ga", 0.3337, 0.998, 0.5255], ["Ga", 0.1667, 0.1667, 0.5256], ["Ga", 0.3346, 0.5001, 0.526], ["Ga", 0.5001, 0.8342, 0.5252], ["Ga", 0.4994, 0.3332, 0.5266], ["Ga", 0.6668, 0.6667, 0.5255], ["Ga", 0.834, 0.9999, 0.5257], ["Ga", 0.6661, 0.1659, 0.5267], ["Ga", 0.8321, 0.5004, 0.5266], ["Ga", 0.0016, 0.8336, 0.5266], ["Ga", 0.9988, 0.3326, 0.5257], ["N", 0.0, 0.5, 0.5126], ["N", 0.1667, 0.8333, 0.5126], ["N", 0.0, 0.0, 0.5126], ["N", 0.1667, 0.3333, 0.5126], ["N", 0.3333, 0.6667, 0.5126], ["N", 0.3333, 0.1667, 0.5126], ["N", 0.5, 0.5, 0.5126], ["N", 0.6667, 0.8333, 0.5126], ["N", 0.5, 0.0, 0.5126], ["N", 0.6667, 0.3333, 0.5126], ["N", 0.8333, 0.6667, 0.5126], ["N", 0.8333, 0.1667, 0.5126], ["Ga", 0.0, 0.5, 0.4722], ["Ga", 0.1667, 0.8333, 0.4722], ["Ga", 0.0, 0.0, 0.4722], ["Ga", 0.1667, 0.3333, 0.4722], ["Ga", 0.3333, 0.6667, 0.4722], ["Ga", 0.3333, 0.1667, 0.4722], ["Ga", 0.5, 0.5, 0.4722], ["Ga", 0.6667, 0.8333, 0.4722], ["Ga", 0.5, 0.0, 0.4722], ["Ga", 0.6667, 0.3333, 0.4722], ["Ga", 0.8333, 0.6667, 0.4722], ["Ga", 0.8333, 0.1667, 0.4722], ["N", 0.1667, 0.6667, 0.459], ["N", 0.3333, 1.0, 0.459], ["N", 0.1667, 0.1667, 0.459], ["N", 0.3333, 0.5, 0.459], ["N", 0.5, 0.8333, 0.459], ["N", 0.5, 0.3333, 0.459], ["N", 0.6667, 0.6667, 0.459], ["N", 0.8333, 1.0, 0.459], ["N", 0.6667, 0.1667, 0.459], ["N", 0.8333, 0.5, 0.459], ["N", 0.0, 0.8333, 0.459], ["N", 1.0, 0.3333, 0.459], ["Ga", 0.1667, 0.6667, 0.4185], ["Ga", 0.3333, 1.0, 0.4185], ["Ga", 0.1667, 0.1667, 0.4185], ["Ga", 0.3333, 0.5, 0.4185], ["Ga", 0.5, 0.8333, 0.4185], ["Ga", 0.5, 0.3333, 0.4185], ["Ga", 0.6667, 0.6667, 0.4185], ["Ga", 0.8333, 1.0, 0.4185], ["Ga", 0.6667, 0.1667, 0.4185], ["Ga", 0.8333, 0.5, 0.4185], ["Ga", 0.0, 0.8333, 0.4185], ["Ga", 1.0, 0.3333, 0.4185], ["N", 0.0, 0.5, 0.4053], ["N", 0.1667, 0.8333, 0.4053], ["N", 0.0, 0.0, 0.4053], ["N", 0.1667, 0.3333, 0.4053], ["N", 0.3333, 0.6667, 0.4053], ["N", 0.3333, 0.1667, 0.4053], ["N", 0.5, 0.5, 0.4053], ["N", 0.6667, 0.8333, 0.4053], ["N", 0.5, 0.0, 0.4053], ["N", 0.6667, 0.3333, 0.4053], ["N", 0.8333, 0.6667, 0.4053], ["N", 0.8333, 0.1667, 0.4053], ["Ga", 0.0, 0.5, 0.3649], ["Ga", 0.1667, 0.8333, 0.3649], ["Ga", 0.0, 0.0, 0.3649], ["Ga", 0.1667, 0.3333, 0.3649], ["Ga", 0.3333, 0.6667, 0.3649], ["Ga", 0.3333, 0.1667, 0.3649], ["Ga", 0.5, 0.5, 0.3649], ["Ga", 0.6667, 0.8333, 0.3649], ["Ga", 0.5, 0.0, 0.3649], ["Ga", 0.6667, 0.3333, 0.3649], ["Ga", 0.8333, 0.6667, 0.3649], ["Ga", 0.8333, 0.1667, 0.3649], ["N", 0.1667, 0.6667, 0.3517], ["N", 0.3333, 1.0, 0.3517], ["N", 0.1667, 0.1667, 0.3517], ["N", 0.3333, 0.5, 0.3517], ["N", 0.5, 0.8333, 0.3517], ["N", 0.5, 0.3333, 0.3517], ["N", 0.6667, 0.6667, 0.3517], ["N", 0.8333, 1.0, 0.3517], ["N", 0.6667, 0.1667, 0.3517], ["N", 0.8333, 0.5, 0.3517], ["N", 0.0, 0.8333, 0.3517], ["N", 1.0, 0.3333, 0.3517], ["H", 0.3333, 1.0, 0.3306], ["H", 0.1667, 0.1667, 0.3306], ["H", 0.3333, 0.5, 0.3306], ["H", 0.5, 0.8333, 0.3306], ["H", 0.6667, 0.6667, 0.3306], ["H", 0.6667, 0.1667, 0.3306], ["H", 0.8333, 0.5, 0.3306], ["H", 0.0, 0.8333, 0.3306], ["H", 1.0, 0.3333, 0.3306], ["Ga", 0.9998, 0.5006, 0.9987], ["Ga", 0.1761, 0.8327, 0.9971], ["Ga", 0.9833, 0.9916, 0.0001], ["Ga", 0.1645, 0.337, 0.9996], ["Ga", 0.3539, 0.6726, 0.9993], ["Ga", 0.3259, 0.1627, 0.9989], ["Ga", 0.4994, 0.4963, 0.9999], ["Ga", 0.6664, 0.8324, 0.9982], ["Ga", 0.5049, 0.0119, 0.0009], ["Ga", 0.6642, 0.3304, 0.0064], ["Ga", 0.8352, 0.668, 0.0023], ["Ga", 0.8283, 0.1672, 0.0], ["N", 0.1747, 0.6647, 0.0109], ["N", 0.332, 0.0004, 0.0129], ["N", 0.1573, 0.1636, 0.0118], ["N", 0.3357, 0.4997, 0.0135], ["N", 0.5062, 0.8453, 0.0137], ["N", 0.495, 0.3283, 0.0131], ["N", 0.6668, 0.6664, 0.013], ["N", 0.8273, 0.0024, 0.0144], ["N", 0.6705, 0.1716, 0.0165], ["N", 0.832, 0.5005, 0.0142], ["N", 0.007, 0.8345, 0.012], ["N", 0.9961, 0.3345, 0.0127], ["Ga", 0.1685, 0.6667, 0.0523], ["Ga", 0.3328, 0.9996, 0.053], ["Ga", 0.1649, 0.1663, 0.0527], ["Ga", 0.3331, 0.5002, 0.0535], ["Ga", 0.5013, 0.8353, 0.0535], ["Ga", 0.4978, 0.3325, 0.054], ["Ga", 0.6663, 0.6673, 0.0534], ["Ga", 0.8321, 0.0004, 0.0539], ["Ga", 0.6675, 0.1659, 0.0555], ["Ga", 0.8344, 0.5007, 0.0545], ["Ga", 0.0027, 0.8348, 0.0531], ["Ga", 0.9989, 0.3331, 0.053], ["N", 0.0, 0.5, 0.0669], ["N", 0.1667, 0.8333, 0.0669], ["N", 0.0, 0.0, 0.0669], ["N", 0.1667, 0.3333, 0.0669], ["N", 0.3333, 0.6667, 0.0669], ["N", 0.3333, 0.1667, 0.0669], ["N", 0.5, 0.5, 0.0669], ["N", 0.6667, 0.8333, 0.0669], ["N", 0.5, 0.0, 0.0669], ["N", 0.6667, 0.3333, 0.0669], ["N", 0.8333, 0.6667, 0.0669], ["N", 0.8333, 0.1667, 0.0669], ["Ga", 0.0, 0.5, 0.1073], ["Ga", 0.1667, 0.8333, 0.1073], ["Ga", 0.0, 0.0, 0.1073], ["Ga", 0.1667, 0.3333, 0.1073], ["Ga", 0.3333, 0.6667, 0.1073], ["Ga", 0.3333, 0.1667, 0.1073], ["Ga", 0.5, 0.5, 0.1073], ["Ga", 0.6667, 0.8333, 0.1073], ["Ga", 0.5, 0.0, 0.1073], ["Ga", 0.6667, 0.3333, 0.1073], ["Ga", 0.8333, 0.6667, 0.1073], ["Ga", 0.8333, 0.1667, 0.1073], ["N", 0.1667, 0.6667, 0.1205], ["N", 0.3333, 1.0, 0.1205], ["N", 0.1667, 0.1667, 0.1205], ["N", 0.3333, 0.5, 0.1205], ["N", 0.5, 0.8333, 0.1205], ["N", 0.5, 0.3333, 0.1205], ["N", 0.6667, 0.6667, 0.1205], ["N", 0.8333, 1.0, 0.1205], ["N", 0.6667, 0.1667, 0.1205], ["N", 0.8333, 0.5, 0.1205], ["N", 0.0, 0.8333, 0.1205], ["N", 1.0, 0.3333, 0.1205], ["Ga", 0.1667, 0.6667, 0.1609], ["Ga", 0.3333, 1.0, 0.1609], ["Ga", 0.1667, 0.1667, 0.1609], ["Ga", 0.3333, 0.5, 0.1609], ["Ga", 0.5, 0.8333, 0.1609], ["Ga", 0.5, 0.3333, 0.1609], ["Ga", 0.6667, 0.6667, 0.1609], ["Ga", 0.8333, 1.0, 0.1609], ["Ga", 0.6667, 0.1667, 0.1609], ["Ga", 0.8333, 0.5, 0.1609], ["Ga", 0.0, 0.8333, 0.1609], ["Ga", 1.0, 0.3333, 0.1609], ["N", 0.0, 0.5, 0.1741], ["N", 0.1667, 0.8333, 0.1741], ["N", 0.0, 0.0, 0.1741], ["N", 0.1667, 0.3333, 0.1741], ["N", 0.3333, 0.6667, 0.1741], ["N", 0.3333, 0.1667, 0.1741], ["N", 0.5, 0.5, 0.1741], ["N", 0.6667, 0.8333, 0.1741], ["N", 0.5, 0.0, 0.1741], ["N", 0.6667, 0.3333, 0.1741], ["N", 0.8333, 0.6667, 0.1741], ["N", 0.8333, 0.1667, 0.1741], ["Ga", 0.0, 0.5, 0.2146], ["Ga", 0.1667, 0.8333, 0.2146], ["Ga", 0.0, 0.0, 0.2146], ["Ga", 0.1667, 0.3333, 0.2146], ["Ga", 0.3333, 0.6667, 0.2146], ["Ga", 0.3333, 0.1667, 0.2146], ["Ga", 0.5, 0.5, 0.2146], ["Ga", 0.6667, 0.8333, 0.2146], ["Ga", 0.5, 0.0, 0.2146], ["Ga", 0.6667, 0.3333, 0.2146], ["Ga", 0.8333, 0.6667, 0.2146], ["Ga", 0.8333, 0.1667, 0.2146], ["N", 0.1667, 0.6667, 0.2278], ["N", 0.3333, 1.0, 0.2278], ["N", 0.1667, 0.1667, 0.2278], ["N", 0.3333, 0.5, 0.2278], ["N", 0.5, 0.8333, 0.2278], ["N", 0.5, 0.3333, 0.2278], ["N", 0.6667, 0.6667, 0.2278], ["N", 0.8333, 1.0, 0.2278], ["N", 0.6667, 0.1667, 0.2278], ["N", 0.8333, 0.5, 0.2278], ["N", 0.0, 0.8333, 0.2278], ["N", 1.0, 0.3333, 0.2278], ["H", 0.3333, 1.0, 0.2488], ["H", 0.1667, 0.1667, 0.2488], ["H", 0.3333, 0.5, 0.2488], ["H", 0.5, 0.8333, 0.2488], ["H", 0.6667, 0.6667, 0.2488], ["H", 0.6667, 0.1667, 0.2488], ["H", 0.8333, 0.5, 0.2488], ["H", 0.0, 0.8333, 0.2488], ["H", 1.0, 0.3333, 0.2488], ["B", 0.0549, 0.9602, 0.9089], ["O", 0.9426, 0.8248, 0.846], ["O", 0.5024, 0.4846, 0.9624], ["O", 0.6475, 0.6476, 0.7416], ["Si", 0.173, 0.4971, 0.7192], ["B", 0.1563, 0.0177, 0.6293], ["O", 0.5602, 0.8667, 0.8937], ["O", 0.383, 0.87, 0.9318], ["B", 0.8455, 0.5195, 0.7194], ["O", 0.3088, 0.148, 0.9619], ["B", 0.8556, 0.3576, 0.835], ["O", 0.4157, 0.7695, 0.8051], ["B", 0.3791, 0.576, 0.8934], ["O", 0.4963, 0.7157, 0.9692], ["O", 0.3408, 0.3101, 0.7514], ["O", 0.1777, 0.0287, 0.923], ["O", 0.2276, 0.6806, 0.8378], ["O", 0.7384, 0.8899, 0.8049], ["O", 0.22, 0.1627, 0.6486], ["O", 0.1081, 0.3245, 0.9165], ["B", 0.1461, 0.804, 0.6426], ["Si", 0.5143, 0.6163, 0.9458], ["B", 0.2192, 0.377, 0.799], ["B", 0.8992, 0.5752, 0.949], ["O", 0.6702, 0.1481, 0.7401], ["O", 0.4607, 0.9783, 0.7723], ["O", 0.6742, 0.7052, 0.6617], ["O", 0.888, 0.5795, 0.9212], ["O", 0.1098, 0.317, 0.6252], ["O", 0.9863, 0.4424, 0.8411], ["O", 0.6712, 0.7076, 0.9328], ["O", 0.6396, 0.0821, 0.924], ["O", 0.0908, 0.5041, 0.7465], ["O", 0.4046, 0.5722, 0.9209], ["O", 0.1665, 0.539, 0.6547], ["Si", 0.9465, 0.2421, 0.6862], ["O", 0.9468, 0.5042, 0.9628], ["O", 0.1058, 0.1624, 0.9489], ["B", 0.0089, 0.9585, 0.8563], ["O", 0.8392, 0.881, 0.9708], ["Si", 0.7107, 0.5732, 0.8117], ["O", 0.9647, 0.7963, 0.7365], ["O", 0.2496, 0.043, 0.6088], ["O", 0.9651, 0.98, 0.7856], ["O", 0.4705, 0.9515, 0.6177], ["O", 0.5042, 0.7763, 0.7533], ["B", 0.385, 0.9718, 0.8605], ["O", 0.45, 0.1743, 0.8197], ["O", 0.2036, 0.4383, 0.8221], ["O", 0.4294, 0.8963, 0.8453], ["O", 0.5481, 0.093, 0.967], ["Si", 0.4771, 0.8165, 0.6279], ["O", 0.4265, 0.1388, 0.7363], ["O", 0.1565, 0.048, 0.7393], ["O", 0.6437, 0.2503, 0.6695], ["O", 0.3084, 0.4862, 0.7296], ["O", 0.7496, 0.9715, 0.6582], ["Si", 0.087, 0.0796, 0.8067], ["O", 0.4902, 0.7952, 0.6608], ["O", 0.9186, 0.5081, 0.7018], ["O", 0.1158, 0.9093, 0.6474], ["O", 0.5889, 0.4133, 0.8119], ["B", 0.7482, 0.991, 0.6305], ["O", 0.1627, 0.3893, 0.9638], ["O", 0.0347, 0.0647, 0.8384], ["O", 0.9211, 0.3192, 0.6606], ["Si", 0.4115, 0.8143, 0.7733], ["O", 0.4804, 0.6462, 0.8739], ["Si", 0.5036, 0.9589, 0.9088], ["B", 0.5675, 0.7882, 0.8727], ["B", 0.058, 0.9184, 0.738], ["O", 0.2123, 0.0441, 0.8055], ["O", 0.372, 0.6717, 0.614], ["B", 0.1868, 0.6419, 0.6732], ["O", 0.2986, 0.4631, 0.778], ["O", 0.5668, 0.0519, 0.6971], ["O", 0.768, 0.6247, 0.7806], ["B", 0.3571, 0.7827, 0.829], ["Si", 0.3098, 0.1816, 0.7316], ["O", 0.2504, 0.7292, 0.7635], ["Si", 0.536, 0.1286, 0.7574], ["Si", 0.8261, 0.7818, 0.945], ["O", 0.6483, 0.8312, 0.7065], ["O", 0.9678, 0.4526, 0.6145], ["O", 0.0276, 0.4741, 0.8996], ["O", 0.05, 0.9948, 0.8826], ["Si", 0.625, 0.3504, 0.6469], ["O", 0.59, 0.255, 0.7791], ["O", 0.8374, 0.5917, 0.832], ["O", 0.398, 0.084, 0.6725], ["Si", 0.0767, 0.1724, 0.6413], ["B", 0.1268, 0.4357, 0.9012], ["B", 0.536, 0.1267, 0.6789], ["O", 0.7874, 0.1429, 0.9632], ["O", 0.6585, 0.8498, 0.8511], ["Si", 0.6434, 0.7919, 0.739], ["B", 0.5482, 0.2799, 0.804], ["B", 0.1423, 0.5963, 0.7676], ["O", 0.1482, 0.2369, 0.7959], ["O", 0.737, 0.5141, 0.6495], ["B", 0.9206, 0.693, 0.8506], ["O", 0.6468, 0.6638, 0.8246], ["O", 0.8252, 0.7273, 0.6156], ["B", 0.2412, 0.8111, 0.9353], ["B", 0.7308, 0.6037, 0.7535], ["O", 0.9802, 0.6612, 0.8718], ["O", 0.3014, 0.2226, 0.7], ["O", 0.477, 0.3389, 0.6571], ["O", 0.9375, 0.8558, 0.9213], ["Si", 0.6396, 0.8212, 0.6731], ["O", 0.4346, 0.0163, 0.8862], ["O", 0.5554, 0.5393, 0.6173], ["O", 0.849, 0.6591, 0.9623], ["O", 0.1792, 0.8081, 0.9597], ["B", 0.6846, 0.1175, 0.7135], ["O", 0.0066, 0.1498, 0.6708], ["O", 0.6184, 0.2892, 0.6168], ["O", 0.0734, 0.3481, 0.7053], ["O", 0.1744, 0.7536, 0.6663], ["O", 0.2438, 0.5076, 0.8849], ["O", 0.7766, 0.9116, 0.7559], ["O", 0.0335, 0.0413, 0.6197], ["B", 0.6817, 0.8004, 0.8269], ["B", 0.2021, 0.1164, 0.9449], ["O", 0.6471, 0.8674, 0.6158], ["Si", 0.3513, 0.2016, 0.6702], ["O", 0.2882, 0.9989, 0.8482], ["B", 0.3164, 0.4195, 0.7524], ["B", 0.3176, 0.0735, 0.8241], ["B", 0.6602, 0.1075, 0.952], ["O", 0.7594, 0.5143, 0.7382], ["Si", 0.0177, 0.6149, 0.9004], ["Si", 0.6967, 0.6248, 0.6356], ["Si", 0.0391, 0.4158, 0.6385], ["B", 0.8238, 0.9237, 0.7825], ["O", 0.7344, 0.2726, 0.8296], ["O", 0.8129, 0.1482, 0.7047], ["O", 0.8297, 0.1123, 0.6176], ["O", 0.0807, 0.5518, 0.793], ["O", 0.2257, 0.6308, 0.6996], ["O", 0.1493, 0.7583, 0.6169], ["B", 0.1251, 0.2951, 0.943], ["O", 0.1602, 0.7442, 0.9122], ["Si", 0.1295, 0.5317, 0.8231]]}, "definitions": "The barrier for holes is the channel's valence edge less the insulator's, and that for electrons is the insulator's conduction edge less the channel's. By our own rule, the glass's valence edge passes over one filled level for every 20 anions, which in oxides usually puts it 0.2 to 0.7 eV under the highest, and with nitrogen can put it further. Its conduction edge passes over up to as many empty levels that are spread over fewer than ten atoms.", "run_times": ["r²SCAN and HSE06 on the channel's crystal (4 atoms): 11 s on 16 vCPUs (Intel Xeon).", "melt, quench and vibrations of the glass with PET-MAD, 6 runs (127 atoms): 986 to 2,256 s each on 4 vCPUs (AMD EPYC, Intel Xeon).", "r²SCAN relaxation of the glass in the DFT code, 6 runs (127 atoms): 187 to 671 s each on 16 vCPUs (AMD EPYC).", "levels of the glass in the DFT code, once with HSE06 and twice with dielectric-dependent PBE0, 6 runs (127 atoms): 265 to 367 s each on 16 vCPUs (AMD EPYC, Intel Xeon).", "melt and quench of the insulator on the channel with PET-MAD, 10 runs (312 atoms): 804 to 2,173 s each on 16 vCPUs (AMD EPYC, Intel Xeon).", "r²SCAN relaxation of the stack in the DFT code, 10 runs (402 atoms): 399 to 2,012 s each on 16 vCPUs (AMD EPYC, Intel Xeon)."]}